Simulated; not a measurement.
{"formula": "TaPtGa", "space_group": "F-43m", "property": "Seebeck coefficient against doping and temperature", "of": {"carriers": "holes"}, "method": {"name": "Boltzmann equation at a constant relaxation time, on r²SCAN's bands with spin–orbit coupling", "program": "The DFT code and BoltzTraP2 26.3.1", "known_error": "In our only tests with gaps over 1 eV in r²SCAN, on three oxides and TiCoSb, whose gaps reach 2.2 eV, it fell short of all 14 measured coefficients, typically by a third."}, "notes": ["BoltzTraP2 interpolated the bands from 215 k-points that symmetry leaves distinct, and misses further points near the edges by about 3 meV.", "In an intermetallic compound of a transition metal, HSE06 can make the gap far too wide.", "Each mass is that of one parabolic band with as many holes and the same conductivity or Seebeck coefficient. Those are of the holes alone, and count the undoped crystal's own among them.", "While one sign of carrier conducts, the coefficient depends on how the relaxation time changes with energy, and not on its length. The second set of values has scattering in proportion to the density of states, which in doped crystals missed measurements by more, nearly always falling short, and sometimes had the wrong sign.", "Doping only moves the Fermi level in the static crystal's bands, which is crude at 10²¹ per cm³. Phonon drag and polarons are left out, and whether the crystal can be so doped or so heated isn't calculated.", "The remaining notes are on the crystal's structure and ground state.", "In an intermetallic compound, boride, carbide or silicide of a transition metal, the gap in r²SCAN can be too wide as well as too narrow.", "With spin–orbit coupling a gap in r²SCAN is usually too narrow, so it needn't be nearer the real one than the gap without."], "caution": "Some of these results are doubtful; see the notes after them.", "values": {"net_doping_per_cm3": [1e+18, 1e+19, 1e+20, 1e+21], "seebeck_coefficient_microvolt_per_K": {"300 K": [556, 359, 175, 64], "600 K": [666, 469, 277, 127], "900 K": [665, 547, 353, 182]}, "seebeck_coefficient_with_scattering_by_density_of_states_microvolt_per_K": {"300 K": [498, 302, 123, -8], "600 K": [587, 389, 196, 31], "900 K": [391, 448, 255, 76]}, "conductivity_over_relaxation_time_1e18_per_ohm_m_s": {"300 K": [0.063, 0.63, 6.1, 48], "600 K": [0.053, 0.53, 5.2, 41], "900 K": [0.043, 0.4, 3.9, 33]}, "undoped_seebeck_coefficient_microvolt_per_K": {"600 K": -163, "900 K": -123}, "undoped_seebeck_coefficient_with_scattering_by_density_of_states_microvolt_per_K": {"600 K": -683, "900 K": -485}, "undoped_conductivity_over_relaxation_time_1e18_per_ohm_m_s": {"600 K": 0.0003, "900 K": 0.019}, "undoped_carriers_of_each_sign_per_cm3": {"600 K": 2300000000000000.0, "900 K": 1.8e+17}, "fermi_level_below_the_valence_band_top_eV": {"300 K": [-0.1, -0.04, 0.03, 0.18], "600 K": [-0.27, -0.15, -0.02, 0.15], "900 K": [-0.47, -0.29, -0.11, 0.09]}, "conductivity_mass_in_electron_masses": {"300 K": [0.45, 0.45, 0.46, 0.58], "600 K": [0.53, 0.53, 0.55, 0.69], "900 K": [0.71, 0.71, 0.72, 0.86]}, "seebeck_mass_in_electron_masses": {"300 K": [1.6, 1.6, 1.7, 2.2], "600 K": [1.9, 1.9, 2.0, 2.4], "900 K": [2.4, 2.4, 2.4, 2.7]}, "highest_power_factor_over_relaxation_time_1e10_W_per_m_K2_s": {"300 K": 20, "600 K": 66, "900 K": 110}, "doping_at_that_power_factor_per_cm3": {"300 K": 5e+20, "600 K": 1e+21, "900 K": 1e+21}, "seebeck_coefficient_at_that_power_factor_microvolt_per_K": {"300 K": 86, "600 K": 127, "900 K": 182}, "with_a_coefficient_of_at_least_100_microvolt_per_K": {"highest_power_factor_over_relaxation_time_1e10_W_per_m_K2_s": {"300 K": 20}, "doping_at_that_power_factor_per_cm3": {"300 K": 3e+20}, "seebeck_coefficient_at_that_power_factor_microvolt_per_K": {"300 K": 103}}, "gap_of_these_bands_eV": 1.09}, "structure": {"cell": {"a": 6.018}, "sites": [["Ta", "4a", 0, 0, 0], ["Pt", "4c", 0.25, 0.25, 0.25], ["Ga", "4b", 0.5, 0.5, 0.5]], "relaxed_in": "r²SCAN", "starting_structure": "a calculated one from the Open Quantum Materials Database"}, "ground_state": {"method": "r²SCAN", "program": "dft", "energy_above_hull_meV_per_atom": 0, "magnetic_order": "none"}, "notes_on_the_results": {"notes": ["The undoped crystal's own electrons and holes change the coefficient by 10 μV/K or more up to 10¹⁸ per cm³ at 900 K, and the second set's often at heavier doping and lower temperature too. Those values hang on the gap, and on giving electrons and holes the same relaxation time. HSE06 gives these bands a gap of 1.49 eV.", "The bands have a gap of 1.09 eV, against a gap of 1.26 eV without spin–orbit coupling.", "Within 0.3 eV of their top, the valence bands have maxima at W (6 valleys, in one spin–orbit branch), at X (3 valleys, in one spin–orbit branch, 0.14 eV lower), at a point near k = (0.13, 0.13, 0.08) (one valley, in one spin–orbit branch, 0.19 eV lower), at Γ (one valley, 0.22 eV lower) and further off at other points. Here k is in the reciprocal axes of the conventional cell. Valleys with a barrier of under 15 meV between them count as one. Where the coupling parts the spins, a valley that is named for a point may lie beside it.", "The undoped values hang on the gap, and the coefficient above all on the assumption that electrons and holes have the same relaxation time. At 600 K they hold only for a perfect crystal, since a real one's defects can outnumber so few carriers. At 600 K the coefficient can be tens of μV/K off, since the sums count no state over 18 kT from the Fermi level. At 300 K the gap is too wide for the sums to give them.", "The highest power factor is sought among the dopings of 10¹⁷ to 10²¹ per cm³ that give the coefficient the carriers' own sign, and leave the Fermi level within 0.5 eV of the gap. At 600 and 900 K it is still rising at one of those limits. At 300 K its coefficient is under 100 μV/K in size, so the carriers' own conduction of heat would leave a poor thermoelectric."]}, "run_times": {"this_property": ["r²SCAN+SOC single point with band energies, 4 runs (3 atoms, 6×6×6 k-mesh): from 8 s (bands at 7 k-points) to 15 s (bands at 113 k-points) on 4 vCPUs (AMD EPYC), summing to 46 s.", "BoltzTraP2, band interpolation and Boltzmann transport (3 atoms, 10 bands, 215 irreducible k-points): 31 s on 4 vCPUs (AMD EPYC).", "BoltzTraP2, band interpolation and search for valleys (3 atoms, 10 bands, 215 irreducible k-points): 29 s on 4 vCPUs (AMD EPYC).", "Together these used 7.1 vCPU-minutes."]}}